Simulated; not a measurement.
{"formula": "Mg3Pd4Bi", "space_group": "R-3m", "property": "relaxed structure and formation energy", "method": {"name": "r²SCAN", "program": "dft", "known_error": "On alloys and other crystals with few anions or none in our tests, it missed measured formation enthalpies by 0.05 eV per atom and volumes by 1.5% on average. Its competing phases and elements may have used any of our builds. Put on one zero, their energies agreed within 0.13 meV per atom in nine of ten, but about one magnetic run in fifty ended in another state."}, "notes": ["A learned potential took the relaxation's first steps, and DFT finished it. No distortion of lower symmetry was looked for, except any that an order of spins or orbitals brings, so the crystal may be unstable against one.", "The values with spin–orbit coupling rest on a further run, with no atom moved. All the others leave it out. In our tests on four compounds of Pb, formation energies lay 0.12 eV per atom below measured enthalpies on average without the coupling, and 0.03 below with it.", "The hull is built from a list of measured and predicted phases of these elements, in the same method. Most of those were relaxed by a learned potential and then loosely by DFT, which in a few left the potential's cell as it was.", "In our tests the cohesive energies of 22 transition metals missed by 0.4 eV per atom on average, and a compound carries its elements' errors in proportion.", "Without spin–orbit coupling, which lowers free atoms of Tl, Pb, Bi and Po, the cohesive energy is too high.", "The states at the Fermi level are averaged over about 0.1 eV.", "A label such as Mg1 counts that element's sites, in the structure's order.", "The formation energy is relative to hcp Mg, fcc Pd (ferromagnetic in r²SCAN, unlike the real metal; the moments lower that metal by about 10 meV per Pd atom) and rhombohedral Bi.", "Our list of phases has no other structure of this formula, so none was compared."], "values": {"formation_energy_eV_per_atom": -0.584, "energy_above_hull_meV_per_atom": 29, "cohesive_energy_eV_per_atom": 3.56, "band_gap_eV": 0.0, "states_at_fermi_level_per_eV_per_atom": 0.28, "unenhanced_sommerfeld_coefficient_mJ_per_K2_per_mol_of_atoms": 0.67, "density_g_per_cm3": 8.62, "volume_Å3_per_atom": 17.04, "magnetic_order": "none", "formation_energy_with_spin_orbit_eV_per_atom": -0.557, "band_gap_with_spin_orbit_eV": 0.0, "states_at_fermi_level_with_spin_orbit_per_eV_per_atom": 0.29, "dimensions_of_bonding": 3, "is_polar": false, "nearest_neighbours_Å": {"Mg–Pd": 2.69, "Pd–Bi": 2.85}, "neighbours": {"Mg1": "8 Pd (2 at 2.69 and 6 at 2.77 Å) and 6 Mg at 3.19 Å", "Mg2": "8 Pd at 2.69 to 3.08 Å, 3 Mg at 3.19 Å and 3 Bi at 3.29 Å", "Pd1": "5 Mg (1 at 2.69, 3 at 2.77 and 1 at 3.08 Å), 3 Bi at 2.85 Å and 3 Pd at 3.19 Å", "Pd2": "7 Mg (1 at 2.69, 3 at 2.77 and 3 at 2.79 Å), 1 Bi at 2.91 Å and 6 Pd (3 at 3.16 and 3 at 3.19 Å)", "Bi": "8 Pd (6 at 2.85 and 2 at 2.91 Å) and 6 Mg at 3.29 Å"}, "lowest_mixture_of_other_formulas": [{"formula": "MgPd", "space_group": "Pm-3m", "share_of_atoms": 0.75, "formation_energy_eV_per_atom": -0.717, "structure_is_from": "the Materials Project"}, {"formula": "PdBi", "space_group": "P6_3/mmc", "share_of_atoms": 0.25, "formation_energy_eV_per_atom": -0.298, "structure_is_from": "the Materials Project"}], "energy_above_that_mixture_meV_per_atom": 29}, "structure": {"cell": {"a": 4.556, "c": 22.742}, "sites": [["Mg", "3a", 0, 0, 0], ["Mg", "6c", 0, 0, 0.2538], ["Pd", "6c", 0, 0, 0.1183], ["Pd", "6c", 0, 0, 0.372], ["Bi", "3b", 0, 0, 0.5]], "relaxed_in": "r²SCAN", "before_relaxation": {"source": "a calculated one from the Alexandria database", "space_group": "R-3m", "cell": {"a": 4.597, "c": 22.976}, "sites": [["Mg", "3a", 0, 0, 0], ["Mg", "6c", 0, 0, 0.2537], ["Pd", "6c", 0, 0, 0.1189], ["Pd", "6c", 0, 0, 0.3718], ["Bi", "3b", 0, 0, 0.5]]}}, "notes_on_the_results": {"notes": ["The relaxed crystal is itself among the listed phases, one from Alexandria.", "No lower state came from starting with parallel spins."]}, "run_times": {"relaxation_and_ground_state": ["The learned potential PET-MAD, first guess at the structure, which DFT may not use (8 atoms): 12 s on 4 vCPUs (AMD EPYC).", "r²SCAN single point, 5 runs (8 atoms): from 9 s (256 k-points, light settings) to 17 s (864 k-points) on 4 vCPUs (AMD EPYC), summing to 62 s.", "r²SCAN relaxation (8 atoms, 256 k-points, 5 steps): 14 s on 4 vCPUs (AMD EPYC).", "r²SCAN single point with band energies (8 atoms, 392 k-points, bands at 180 k-points): 8 s on 16 vCPUs (AMD EPYC).", "r²SCAN single point with density of states (8 atoms, 196 k-points, 1,568-point k-mesh for the density of states): 16 s on 4 vCPUs (AMD EPYC).", "r²SCAN+SOC single point with density of states (8 atoms, 196 k-points, 1,568-point k-mesh for the density of states): 20 s on 16 vCPUs (AMD EPYC).", "Together these used 14 vCPU-minutes."]}}